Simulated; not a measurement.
{"formula": "Tl2PbTeO8", "space_group": "P2/m", "property": "spin–orbit splittings at the band edges", "method": {"name": "r²SCAN with spin–orbit coupling", "program": "dft", "known_error": "In our tests on 11 semiconductors with no atom heavier than tellurium, r²SCAN's split-off energies were typically 5% under the measured ones (in Carrier and Wei, arXiv:cond-mat/0403409), while its gaps are usually too narrow, and its spin splittings have had only one test against measurement (Sakano et al., arXiv:1205.3005)."}, "notes": ["The bands, and so the gap, were made self-consistent with spin–orbit coupling, with no atom moved."], "caution": "The crystal's structure or ground state is in some doubt; see the notes after the results.", "structure": {"cell": {"a": 4.938, "b": 6.7, "c": 4.973, "beta": 92.65}, "sites": [["Tl", "2i", 0, 0.2559, 0], ["Pb", "1g", 0.5, 0, 0.5], ["Te", "1h", 0.5, 0.5, 0.5], ["O", "2m", 0.2103, 0, 0.188], ["O", "2n", 0.2321, 0.5, 0.2043], ["O", "4o", 0.3095, 0.281, 0.6682]], "relaxed_in": "r²SCAN", "starting_structure": "a calculated one from the Alexandria database"}, "values": {"r²SCAN_gap_without_the_coupling_eV": 0.06, "r²SCAN_gap_with_the_coupling_eV": 0.0}, "ground_state": {"method": "r²SCAN", "program": "dft", "energy_above_hull_meV_per_atom": 51, "magnetic_order": "none"}, "notes_on_the_results": {"notes": ["With the coupling any gap is under 0.05 eV in this functional, so there are no band edges to tell of.", "HSE06 with the coupling keeps a gap, of 0.47 eV.", "The remaining notes are on the crystal's structure and ground state.", "In r²SCAN, a gap as narrow as this crystal's is often half the real one, or less.", "Spin–orbit coupling takes the ground state's density of states at the Fermi level from 0.00 to 0.06 per eV per atom."]}, "run_times": {"this_property": ["r²SCAN+SOC single point with band energies (12 atoms, 168 k-points, with a search for the band edges over many further k-points): 16 s on 16 vCPUs (Intel Xeon)."]}}